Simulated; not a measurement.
{"formula": "BaSrAg2Te2F2", "space_group": "P4mm", "property": "point defect", "of": {"defect": "interstitial H"}, "method": {"name": "r²SCAN supercell at one k-point, searched from several starting structures in PBEsol, relaxed in VASP, given its energies by single points in our DFT code, corrected for its size, and set against HSE06's band edges", "program": "VASP 6.6.1 for the supercells' structures, with our DFT code for their energies, our DFT code for the band edges and the permittivity, and pydefect 0.10.1 for the correction", "known_error": "Hydrogen's levels were 0.07 eV from measured ones on average in eight semiconductors; formation energies were 0.5 eV off for Schottky and Frenkel pairs, nearly all in halides, and a like calculation of neutral oxygen vacancies was 0.8 eV off. All those tests but the oxygen vacancies' had VASP's energies for the supercells, and not our DFT code's. The cells weren't relaxed again in our DFT code, which would usually change the energies only slightly."}, "notes": ["Charges from +1 to −1 were calculated, in a supercell of 48 atoms whose images lie 9.9 Å apart. There, at one mean-value k-point, away from Γ, VASP relaxed twelve defect structures with PBEsol, and then, with r²SCAN, the best at each charge that the defect held. A relaxation stops, often at its first step in the second functional, once it is predicted to gain under 4 meV more in the first or 8 meV in the second, and that gain is counted. One that runs out of steps may have up to 50 meV left. The size correction (after Kumagai and Oba) uses a static permittivity of 13.2 to 13.9 by axis.", "H₂ is taken as no richer than at 1000 K and 1 bar, and all else is at 0 K. Steam and hydrogen's other gaseous compounds are counted only as solids at 0 K, so in a crystal that hydrogen reduces easily the true formation energy is higher.", "Only its likeliest places were calculated, so a lower one may have been missed. Only the nearest neighbours are listed, so longer bonds may be left out.", "The remaining notes are on the crystal's structure and ground state.", "r²SCAN puts Cu's and Ag's filled d levels too high, so such a compound's gap is typically 0.6 to 1.1 eV too narrow, and can close.", "With spin–orbit coupling a gap in r²SCAN is usually too narrow, so it needn't be nearer the real one than the gap without."], "values": {"host_band_gap_eV": 2.29, "stable_charges": [1, -1], "transition_levels": [{"charges": "+1/-1", "above_valence_band_eV": 1.16, "below_conduction_band_eV": 1.13}], "formation_energy_with_fermi_level_at_valence_band_top_eV": {"+1": 1.18, "-1": 3.49}, "formation_energy_with_fermi_level_in_mid_gap_eV": 2.33, "growth_for_these_energies": {"favours_the_defect": "most", "chemical_potentials_from_elements_at_0_K_eV": {"H": -0.71}, "in_equilibrium_with": ["H₂ gas at 1000 K and 1 bar"]}}, "structure": {"cell": {"a": 4.439, "c": 9.715}, "sites": [["Ag", "2c", 0.5, 0, 0], ["Ba", "1a", 0, 0, 0.3634], ["Sr", "1b", 0.5, 0.5, 0.6436], ["Te", "1a", 0, 0, 0.8091], ["Te", "1b", 0.5, 0.5, 0.1925], ["F", "2c", 0.5, 0, 0.5159]], "relaxed_in": "r²SCAN", "starting_structure": "a calculated one from the Open Quantum Materials Database"}, "ground_state": {"method": "r²SCAN", "program": "our DFT code", "energy_above_hull_meV_per_atom": 7, "magnetic_order": "none"}, "notes_on_the_results": {"notes": ["Aligned by the mean electrostatic potential, HSE06's valence-band top lies 0.32 eV below r²SCAN's, and its conduction-band bottom 0.07 eV above r²SCAN's, whose gap is 1.90 eV with the supercell's settings. These values leave out spin–orbit coupling, which narrows the ground state's gap by 0.20 eV. Unless it is said below, a deep level stays put while those edges move, so its depth changes by that edge's shift.", "The formation energies and levels are from single points in our DFT code with r²SCAN, at the same k-point, on the structures that VASP relaxed: the perfect cell's and the defect's at charges of +1, 0 and −1, and also as the trapped hole distorts it. The elements' energies are our DFT code's too, as the chemical potentials are. The structures, the spins, the orbitals that decide which states count and the relaxation that follows a capture are VASP's. So are r²SCAN's own gap and band edges above.", "The level (+1/−1) takes more than one electron at once (negative U), and there the charge 0 lies 0.15 eV higher with its hole self-trapped (and its self-interaction taken out).", "At a charge of +1, it has 1 Te at 1.77 Å. At a charge of −1, it has 1 Sr at 2.25 Å, 3 F at 2.43 to 2.65 Å, 2 Ba at 2.66 Å and 1 Te at 2.74 Å.", "The following capture's numbers are only for information, and aren't settled, since one of its two states is never stable. At a charge of 0 the defect can capture an electron from the conduction-band bottom, which frees 1.29 eV. The atoms then move, by 4.6 amu^½ Å in mass-weighted distance, and give 0.80 eV to phonons, so the emission peaks at 0.49 eV. Of that relaxation, 0.18 eV is the correction for the cell's size, mostly for the ions' polarisation beyond it. The motion and its forces are only those within the cell. By the forces that set off that motion, the phonons' mean energy is 90 meV, and so the Huang–Rhys factor is 8.9. That makes the band 0.63 eV wide at half its height in the cold, and 0.65 eV at 300 K. The two states' parabolas cross 0.07 eV up, which is the classical barrier to capture without light. Any error in HSE06's gap passes into these energies. This capture is at the level (0/−1), 1.00 eV above the valence-band top and 1.29 eV below the conduction-band bottom. That isn't among the levels above, since the state at a charge of 0 misses being stable by 0.15 eV where it comes nearest. In that state the hole traps itself. 30% of its orbital is on one Te, with 22% on one H and 6% on one Sr, up to 4.7 Å away. The Te's 4 bonds to Ag, of 2.84 to 2.87 Å, lengthen by between 0.02 and 0.09 Å, and its 4 bonds to Ba, of 3.64 to 3.75 Å, change by between −0.01 and +0.04 Å.", "With the Fermi level at the valence-band top, the formation energy is 2.49 eV at a charge of 0. By these runs that charge is never stable."]}, "run_times": {"this_property": ["Our DFT code, r²SCAN single point (8 atoms, 75 k-points): 8 s on 4 vCPUs (AMD EPYC).", "Our DFT code, HSE06 single point with band energies (8 atoms, 75 k-points, bands at 1 k-point): 39 s on 16 vCPUs (AMD EPYC).", "Our DFT code, r²SCAN single point with band energies (8 atoms, 147 k-points, bands at 4 k-points): 11 s on 4 vCPUs (AMD EPYC).", "Our DFT code, r²SCAN DFPT Γ-point phonons, permittivity and Born charges with their ground state (8 atoms, 72 k-points, 200-point k-mesh for the density and further k-points of its own for the field's response): 34 s on 16 vCPUs (AMD EPYC).", "pydefect, finite-size charge corrections, 20 runs: 2 to 4 s each on 4 vCPUs, summing to 54 s.", "Our DFT code, r²SCAN single point, 5 runs (1 k-point): from 22 s (49 atoms, charged cell) to 54 s (49 atoms, spin-polarised) on 4 vCPUs (Intel Xeon), summing to 2.6 min.", "Our DFT code, r²SCAN single point with band energies (8 atoms, 147 k-points, bands at 16 k-points): 17 s on 4 vCPUs (Intel Xeon).", "Its runs, timed or not, include those on the perfect crystal, and any on an element, but not those behind its hull of competing phases."]}}